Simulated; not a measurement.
{"formula": "Sr3NiPtO6", "space_group": "R-3c", "property": "dielectric response", "method": {"name": "r²SCAN+U (U = 2.4 eV on Ni) finite displacements for the vibrations and the Born charges, by forces and Berry phases, and HSE06 perturbation theory for the electronic permittivity, at 0 K, in its magnetic order", "program": "dft", "known_error": "In our tests of this method on magnetic insulators in which HSE06 gave a value, most of them with a U, the electronic permittivity was typically 5% from the measured one (12 crystals, whose mean errors reached 10%), and the static one typically 7% (15, many measured at room temperature, whose mean errors reached 21%)."}, "notes": ["Perturbation theory here doesn't take r²SCAN with spin, so the electronic permittivity is HSE06's, on the same structure.", "The indices and the reflectance, at normal incidence, hold well below the gap and above the vibrations, and the polarisability is by Clausius and Mossotti's relation. A single permittivity is a mean over directions, and the single index and the reflectance follow from the mean electronic permittivity. The principal indices are listed lowest first, and the birefringence is their spread.", "Tensors have x along a and y in the plane of a and b, and a Born tensor is that of the atom at its site's listed position, with a row for each direction of the field.", "The listed frequencies are harmonic, at Γ and transverse, with each degenerate set given once. Stability away from Γ wasn't calculated.", "The values leave out spin–orbit coupling.", "The remaining notes are on the crystal's structure and ground state.", "In our tests on oxides of divalent Mn or Ni, the gap in r²SCAN with a U was mostly too narrow, by up to 1.8 eV.", "With spin–orbit coupling a gap in r²SCAN+U is usually too narrow, so it needn't be nearer the real one than the gap without.", "r²SCAN+U can choose the wrong magnetic order, or give one to a crystal that really has none."], "caution": "The crystal's structure or ground state is in some doubt; see the notes after the results.", "values": {"static_permittivity": 12.8, "electronic_permittivity": 4.18, "ionic_permittivity": 8.62, "refractive_index": 2.04, "principal_refractive_indices": [1.99, 1.99, 2.15], "birefringence": 0.16, "reflectance_below_the_gap": 0.118, "electronic_polarisability_Å3_per_formula_unit": 18.3, "static_permittivity_tensor": [[12.1, 0, 0], [0, 12.1, 0], [0, 0, 14.3]], "electronic_permittivity_tensor": [[3.96, 0, 0], [0, 3.96, 0], [0, 0, 4.62]], "born_charges_e": [{"site": "Sr", "mean": 2.66, "tensor": [[2.69, 0, 0], [0, 2.98, 0.32], [0, 0.24, 2.3]]}, {"site": "Ni", "mean": 2.02, "tensor": [[1.29, 0, 0], [0, 1.29, 0], [0, 0, 3.49]]}, {"site": "Pt", "mean": 2.22, "tensor": [[1.79, -0.03, 0], [0.03, 1.79, 0], [0, 0, 3.09]]}, {"site": "O", "mean": -2.04, "tensor": [[-1.58, 0.46, -0.19], [0.39, -2.28, 0.44], [-0.26, 0.49, -2.25]]}], "infrared_active_frequencies_cm-1": [114, 118, 128, 133, 142, 167, 187, 219, 286, 298, 315, 358, 375, 390, 535, 535, 570], "permittivity_that_each_adds": [0.57, 0.03, 0.0, 0.01, 1.43, 1.19, 1.07, 1.87, 0.0, 0.31, 0.48, 0.28, 0.06, 0.23, 0.1, 0.47, 0.53], "other_optical_frequencies_cm-1": [113, 114, 119, 130, 155, 166, 169, 187, 191, 203, 215, 222, 229, 244, 295, 320, 340, 366, 419, 463, 568, 606, 621, 627, 636], "highest_polar_longitudinal_frequency_cm-1": 648}, "structure": {"cell": {"a": 9.589, "c": 11.201}, "sites": [["Sr", "18e", 0.3649, 0, 0.25], ["Ni", "6a", 0, 0, 0.25], ["Pt", "6b", 0, 0, 0], ["O", "36f", 0.0257, 0.1744, 0.3852]], "relaxed_in": "r²SCAN+U (U = 2.4 eV on Ni)", "starting_structure": "a calculated one from the Materials Project"}, "ground_state": {"method": "r²SCAN+U", "program": "dft", "energy_above_hull_meV_per_atom": 0, "magnetic_order": "ferromagnetic", "kind_of_order_is_decided_in_this_method": false}, "notes_on_the_results": {"notes": ["Of the 8.62 that the ions add to the mean permittivity, 1.87 comes from the vibration at 219 cm⁻¹ (kinetic energy 65% Ni, 18% O and 11% Pt), 1.43 from that at 142 cm⁻¹ (65% Ni and 25% Pt) and 1.19 from that at 167 cm⁻¹ (59% Sr, 22% Ni and 14% Pt). The lowest vibration that adds 0.1 or more is at 114 cm⁻¹ (61% Sr, 22% Pt and 12% Ni), and adds 0.57. The polar vibrations' mean frequency, weighted by what each adds and taken over inverse squares, is 187 cm⁻¹.", "The lowest optical vibration's kinetic energy is 58% Sr and 39% Ni, and the highest one's 100% O.", "The structure's symmetry forbids piezoelectricity.", "For comparison, the crystal was relaxed again and calculated wholly in PBEsol, with a U of 6.2 eV on Ni. Its volume there is 1.7% smaller. That gives a mean electronic permittivity of 4.78 and a static one of 13.8, with the lowest vibration at 112 cm⁻¹. That relaxation, and any run in PBEsol with phonons or Berry phases, count in this record's times, but not in its values.", "The remaining notes are on the crystal's structure and ground state.", "The magnetic order is undecided, since the lowest states are too close to rank with confidence.", "The gap depends on the order: in r²SCAN+U and on the same k-points, another state, with opposed spins and no net moment, has a gap that is 0.13 eV wider."]}, "run_times": {"this_property": ["r²SCAN+U finite-difference Γ-point phonons with their ground state (22 atoms, 32 k-points, spin-polarised): 5.0 min on 16 vCPUs (AMD EPYC).", "r²SCAN+U single point with Berry-phase polarisation (22 atoms, 4×4×4 k-mesh, spin-polarised): 72 s on 4 vCPUs (AMD EPYC).", "r²SCAN+U single point with Berry-phase polarisation, 12 runs (22 atoms, 4×4×4 k-mesh, spin-polarised): 70 s to 2.2 min each on 16 vCPUs, summing to 20 min.", "HSE06 single point (22 atoms, 3×3×3 k-mesh, spin-polarised): 40 s on 16 vCPUs (AMD EPYC).", "HSE06 DFPT permittivity and Born charges with their ground state (22 atoms, 3×3×3 k-mesh, 4×4×4 k-mesh for the field's response in a reduced basis, 2×2×2 k-mesh for the exact exchange in that response, spin-polarised): 63 min on 32 vCPUs (AMD EPYC).", "PBEsol+U single point, 2 runs (22 atoms, spin-polarised): 13 s (32 k-points) and 24 s (128 k-points) on 4 vCPUs (AMD EPYC).", "PBEsol+U relaxation (22 atoms, 32 k-points, spin-polarised, 6 steps): 23 s on 4 vCPUs (AMD EPYC).", "PBEsol+U single point with band energies, 3 runs (22 atoms, 128 k-points, spin-polarised): from 16 s (bands at 32 k-points) to 17 s (bands at 43 k-points) on 16 vCPUs (AMD EPYC), summing to 49 s.", "PBEsol+U DFPT Γ-point phonons, permittivity and Born charges with their ground state (22 atoms, 54 k-points, 96-point k-mesh for the field's response in a reduced basis, spin-polarised): 16 min on 16 vCPUs (AMD EPYC).", "Together these used 45 vCPU-hours."]}}